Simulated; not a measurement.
{"formula": "C18H18O2", "space_group": "P-1", "property": "orbital make-up of the electronic states", "method": {"name": "r²SCAN+rVV10, with Löwdin's projections of the states", "program": "our DFT code", "known_error": "In our tests on 61 crystals, our DFT code and VASP agreed within 0.05 eV on a centre and 1 point on a share nine times in ten, but another choice of orbitals often changes a share by 10 to 60% of itself, and typically moves a centre by 0.1 eV, or by 0.3 for an early metal's d and 0.7 for a metal's p."}, "notes": ["Our DFT code projects the states on free atoms' orbitals, made orthogonal by Löwdin's method, and our own script averages over energy, so counts and shares are approximate.", "A shell's centre is the mean energy of the middle 80% of its filled states, over all its element's atoms, and its marks are the means around their 10% and 90% points. Its count includes its share of the bonds, so a formally empty shell has one too.", "What a shell has below the lowest energy that is counted, as in the 2s bands of N, O and F, is left out, so its count can be short.", "Energies are from the valence-band top, and states are counted down to −12 eV. A shell may have gaps between its marks, so its centre is a mean and needn't be a level. Weight in a distant band can pull a mark far out, and the centre too.", "The shares of the highest filled and the lowest empty state are means over any states that are degenerate with them. Those within 0.3 eV can differ, since a flatter band nearby can outweigh that state.", "The rest of the states lies in shells that aren't named, such as most elements' outer s, or in no orbital, as between the atoms.", "The remaining notes are on the crystal's structure and ground state.", "In a crystal of molecules, the gap in r²SCAN+rVV10 was typically 35 to 45% narrower than by G₀W₀ in our tests."], "values": {"filled_shells": {"C 2p": {"electrons_per_atom": 2.9, "centre_eV": -4.13, "lower_mark_eV": -8.7, "upper_mark_eV": -0.4}, "H 1s": {"electrons_per_atom": 0.7, "centre_eV": -5.1, "lower_mark_eV": -9.5, "upper_mark_eV": -2.3}, "O 2p": {"electrons_per_atom": 4.6, "centre_eV": -4.39, "lower_mark_eV": -8.8, "upper_mark_eV": -1.6}}, "shares_within_0.3_eV_of_the_valence_band_top_percent": {"C 2p": 96, "O 2p": 2, "H 1s": 1, "the rest": 1}, "shares_within_0.3_eV_of_the_conduction_band_bottom_percent": {"C 2p": 73, "O 2p": 16, "H 1s": 3, "the rest": 8}, "shares_of_the_highest_filled_state_percent": {"C 2p": 98, "O 2p": 1, "H 1s": 1, "the rest": 1}, "shares_of_the_lowest_empty_state_percent": {"C 2p": 70, "O 2p": 18, "H 1s": 3, "the rest": 9}}, "structure": {"cell": {"a": 8.753, "b": 9.096, "c": 9.373, "alpha": 100.13, "beta": 109.73, "gamma": 91.2}, "sites": [["C", "2i", 0.0105, 0.0906, 0.2269], ["C", "2i", 0.0351, 0.3611, 0.3433], ["C", "2i", 0.0387, 0.7056, 0.9337], ["C", "2i", 0.0627, 0.2483, 0.2156], ["C", "2i", 0.1684, 0.7835, 0.0434], ["C", "2i", 0.2265, 0.2286, 0.71], ["C", "2i", 0.2426, 0.2564, 0.2307], ["C", "2i", 0.2559, 0.7366, 0.194], ["C", "2i", 0.2835, 0.207, 0.0997], ["C", "2i", 0.303, 0.1039, 0.6686], ["C", "2i", 0.3176, 0.3659, 0.7788], ["C", "2i", 0.3673, 0.3025, 0.373], ["C", "2i", 0.4379, 0.7471, 0.2321], ["C", "2i", 0.4454, 0.2031, 0.1099], ["C", "2i", 0.4311, 0.7488, 0.7484], ["C", "2i", 0.4697, 0.1161, 0.6973], ["C", "2i", 0.4705, 0.6989, 0.6171], ["C", "2i", 0.4845, 0.3777, 0.8078], ["H", "2i", -0.0057, 0.5994, 0.9499], ["H", "2i", 0.0309, 0.0088, 0.1367], ["H", "2i", 0.063, 0.5677, 0.4401], ["H", "2i", 0.0827, 0.0667, 0.3391], ["H", "2i", 0.0965, 0.2191, 0.688], ["H", "2i", 0.1177, 0.9212, 0.7853], ["H", "2i", 0.1878, 0.1722, -0.0117], ["H", "2i", 0.215, 0.89, 0.0298], ["H", "2i", 0.2105, 0.6232, 0.1916], ["H", "2i", 0.2283, 0.8114, 0.286], ["H", "2i", 0.233, -0.0035, 0.6142], ["H", "2i", 0.2592, 0.4639, 0.8116], ["H", "2i", 0.3397, 0.3403, 0.4773], ["H", "2i", 0.3046, 0.7496, 0.7396], ["H", "2i", 0.3752, 0.6601, 0.5061], ["H", "2i", 0.4449, 0.5151, 0.1381], ["H", "2i", 0.4742, 0.1642, 0.0065], ["H", "2i", 0.4712, 0.9817, 0.335], ["O", "2i", 0.0349, 0.6764, 0.5733], ["O", "2i", 0.086, 0.5, 0.3523]], "relaxed_in": "r²SCAN+rVV10", "starting_structure": "a measured one from the Crystallography Open Database"}, "ground_state": {"method": "r²SCAN+rVV10", "program": "our DFT code", "energy_above_hull_meV_per_atom": 154, "magnetic_order": "none"}, "notes_on_the_results": {"notes": ["The remaining notes are on the crystal's structure and ground state.", "Its volume ends 8% smaller than in the measured structure from which it began. The calculation leaves out thermal and zero-point expansion."]}, "run_times": {"this_property": ["Our DFT code, r²SCAN+rVV10 single point with density of states (76 atoms, 3×3×3 k-mesh, 7×7×7 k-mesh for the density of states): 7.0 min on 16 vCPUs (Intel Xeon)."]}}